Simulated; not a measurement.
{"fragment": "cyclo[C(C(CH2)(CH3))CHCHC(CH3)CHCH]", "formula": "C10H12", "face": "Ru(10-11)", "about": "Part of a network of reactions for the thermal atomic layer deposition of Ru on itself. The slab was cut from the crystal at rev-vdW-DF2's lattice (a = 2.711, c = 4.276 Å), and is 6.5 Å thick, with its lowest 50% of atoms held. In rev-vdW-DF2 its surface energy is 10% above that of the lowest face that was tried, (0001). In rev-vdW-DF2's tests of this slab with Cl, CO and an adatom, a finer k-mesh than the energies' moved an energy of adsorption by up to 0.02 eV (1.0%), a wider cell (where the site was the same) by 0.008 eV (0.4%), and more held layers by 0.09 eV (4.8%), where the percentages are of those energies' mean size.", "method": "Plane-wave PAW DFT. rev-vdW-DF2 made the structures and vibrations, from starts that learned potentials proposed, and r²SCAN+rVV10, optB88-vdW and RPBE are single points on those structures. optB88-vdW is close kin to rev-vdW-DF2, so their agreement shows little, and RPBE has no dispersion, so it binds large fragments too weakly. A star marks what is adsorbed. Each fragment is alone in its cell on a clean face, where a film that grows is crowded and rough. Energies are electronic, with no zero-point energy unless they say so. The slab is Ru96, with its lowest 48 atoms held, in a cell of 1.59 nm² by 25 Å, with a dipole correction. Its k-mesh is 2×2 shifted for structures and 2×2 shifted for energies, which are extrapolated from a Gaussian smearing of 0.2 eV. Each energy had a search for lower electronic states. rev-vdW-DF2's also tested for a magnet, and the other methods have spin only where it found one. Free molecules and solids were relaxed in rev-vdW-DF2 too, in cells and meshes of their own, and each method has one cutoff for them and the slab. Atoms count as bonded within 1.22 times the sum of their covalent radii plus 0.1 Å, and hollows of different stacking aren't told apart. Wavenumbers are with the slab held still, so by the reduced mass the stretch of a bond to one of its atoms is too low, by up to about half where that atom is much the lighter.", "search": "The learned potential PET-MAD relaxed 112 starts, which were made by docking it at random sites. It then tried 96 changes to the lowest. Another learned potential relaxed 144 more starts. DFT relaxed 4 of the proposed structures.", "known_errors": ["Against 9 binding energies of H, O and small molecules on Ru, Rh and Ir, derived from measurements, the mean absolute error was 0.33 eV (29% of the mean size) in rev-vdW-DF2, 0.49 (43%) in r²SCAN+rVV10, 0.33 (29%) in optB88-vdW and 0.29 (25%) in RPBE. In rev-vdW-DF2, all of them were too strong. RPBE's error is mostly that of NH₃ and two alkanes, which it binds too weakly or not at all. In rev-vdW-DF2, 7 differences between them of over 0.2 eV (0.61 on average) were 25% off, and 100% had the right sign. So rev-vdW-DF2 missed our pass mark (0.2 eV and 25%, with differences under 50% off and 85% right in sign). Trends between faces are barely tested. No measured case had a halogen, a precursor or a large ligand, or was on Mo or a compound.", "A random 75 early fragments were searched again, about three times as hard and from another seed. In rev-vdW-DF2 that found a state over 0.1 eV lower (3% of a mean formation energy) in 6 of them, by at most 0.8 eV. The larger ones among them had had about 50 to 65 starts on PET-MAD, where later ones have 112."], "first_starts_that_became_something_else_on_PET-MAD": {"cyclo[C(C(CH2)(CH3))CCHC(CH3)CHCH]* + H*": 17, "cyclo[C(C(CH2)(CH3))CHCC(CH3)CHCH]* + H*": 3, "cyclo[C(CH3)CHCH(CC(CH2)(CH3))CHCH]*": 1, "[CH3][C]1[CH][CH][C]2([CH3])[C][C][CH]1[CH2]2* + H*": 1}, "adsorption_energy_eV": {"reaction": "cyclo[C(C(CH2)(CH3))CHCHC(CH3)CHCH](g) → cyclo[C(C(CH2)(CH3))CHCHC(CH3)CHCH]*", "rev-vdW-DF2": -4.19, "r²SCAN+rVV10": -4.74, "optB88-vdW": -3.93, "RPBE": -1.53, "range": "3.21 eV, 89% of their mean size (0.81 eV without RPBE)", "signs": "agree"}, "formation_energy_eV": {"reaction": "10 CH4(g) → cyclo[C(C(CH2)(CH3))CHCHC(CH3)CHCH]* + 14 H2(g)", "rev-vdW-DF2": 5.77, "r²SCAN+rVV10": 6.59, "optB88-vdW": 5.92, "RPBE": 9.72, "range": "3.95 eV, 56% of their mean size (0.82 eV without RPBE)", "signs": "agree"}, "desorption": {"about": "Whole, by detailed balance with an ideal gas, assuming that every collision sticks with no barrier, on 15 sites a nm². It may react sooner. The adsorbate's atoms vibrate harmonically on a rigid slab, with imaginary modes and those under 50 cm⁻¹ raised to that, which understates the entropy of what is loosely bound.", "°C": [200, 300, 400], "rev-vdW-DF2_zero_point_change_on_adsorbing_eV": -0.07, "free_energy_of_adsorption_at_10_Pa_eV": {"rev-vdW-DF2": [-2.66, -2.33, -2.0], "r²SCAN+rVV10": [-3.21, -2.88, -2.55], "optB88-vdW": [-2.4, -2.07, -1.74], "RPBE": [0.0, 0.33, 0.66]}, "log10_rate_constant_per_s": {"rev-vdW-DF2": [-24.5, -16.7, -11.2], "r²SCAN+rVV10": [-30.3, -21.5, -15.3], "optB88-vdW": [-21.7, -14.4, -9.3], "RPBE": [3.8, 6.7, 8.7], "range": [34.1, 28.2, 24.0], "range_without_RPBE": [8.6, 7.1, 6.0]}}, "in_rev-vdW-DF2": {"bonded": "C to 2 Ru; C to 1 Ru (×6)", "bonds_to_the_slab_Å": {"C1–Ru(s)": [2.21, 2.41], "C4–Ru(s)": [2.13], "C10–Ru(s)": [2.19], "C12–Ru(s)": [2.21], "C14–Ru(s)": [2.45], "C19–Ru(s)": [2.17], "C21–Ru(s)": [2.18]}, "own_bonds_Å": {"C1–C4": 1.45, "C4–C5": 1.51, "C4–C9": 1.47, "C9–C10": 1.45, "C10–C12": 1.46, "C12–C14": 1.44, "C14–C15": 1.51, "C14–C19": 1.45, "C9–C21": 1.45, "C19–C21": 1.47}, "bader_charge_e": -0.61, "bader_charges_e": {"C1": -0.22, "C4": -0.09, "C5": 0.03, "C9": -0.06, "C10": -0.12, "C12": -0.12, "C14": -0.08, "C15": 0.03, "C19": -0.12, "C21": -0.11}, "work_function_eV": {"clean": 5.2, "with_it": 4.33}, "d_band_centre_of_the_bonded_atoms_when_clean_eV": -1.38, "largest_move_of_a_slab_atom_Å": 0.13, "wavenumbers_cm-1": "59 89 91 161 178 193 214 238 271 315 334 336 382 390 447 467 477 492 546 569 615 653 712 729 752 794 821 837 887 940 947 975 986 998 1009 1038 1056 1120 1137 1204 1239 1273 1286 1313 1356 1356 1371 1381 1396 1410 1422 1426 1428 1433 2595 2893 2903 2939 2980 3006 3015 3017 3021 3030 3057 3062", "poses_and_their_eV_above_it_on_the_structures_mesh": [["C to 2 Ru; C to 1 Ru (×6)", 0.0], ["C to 3 Ru; C to 1 Ru (×6)", 0.16], ["C to 2 Ru (×3); H to 1 Ru; C to 1 Ru (×5)", 0.2], ["C to 2 Ru (×2); C to 1 Ru (×6)", 0.24]], "structure_Å": "C1 0.00 0.00 1.87; H2 -1.04 -0.42 2.02; H3 0.75 -0.69 2.26; C4 0.21 1.41 2.17; C5 1.41 1.79 3.01; H6 1.87 2.74 2.68; H7 1.11 1.92 4.07; H8 2.18 1.02 2.95; C9 -0.88 2.37 1.97; C10 -0.59 3.79 1.95; H11 0.37 4.11 2.36; C12 -1.68 4.75 2.09; H13 -1.43 5.70 2.57; C14 -3.05 4.31 2.21; C15 -4.02 5.17 3.00; H16 -5.06 4.95 2.74; H17 -3.84 6.24 2.84; H18 -3.88 4.95 4.07; C19 -3.34 2.90 2.06; H20 -4.24 2.54 2.59; C21 -2.26 1.92 1.92; H22 -2.47 0.94 2.35; Ru(s) 0.55 1.19 0.09; Ru(s) -1.26 -0.90 0.03; Ru(s) -0.36 3.75 -0.23; Ru(s) -2.42 5.42 0.11; Ru(s) -4.17 3.32 0.09; Ru(s) -2.15 1.63 -0.24"}, "run_times": ["a search for a fragment's poses with the learned potential PET-MAD (118 atoms): 1,688 s on 16 vCPUs (Intel Xeon).", "relaxations with a learned potential, and not DFT (118 atoms): 29 s on one shared H100.", "rev-vdW-DF2 relaxation of a slab, 5 runs (96 to 118 atoms): 107 to 786 s each on 16 vCPUs (AMD EPYC, Intel Xeon).", "rev-vdW-DF2 single point on a slab, with a search for lower electronic states, 3 runs (96 to 118 atoms): 45 to 620 s each on 16 vCPUs (AMD EPYC, Intel Xeon).", "r²SCAN+rVV10 single point on a slab, with a search for lower electronic states, 2 runs (96 to 118 atoms): 422 to 559 s each on 16 vCPUs (Intel Xeon).", "optB88-vdW single point on a slab, with a search for lower electronic states, 2 runs (96 to 118 atoms): 58 to 110 s each on 16 vCPUs (AMD EPYC).", "RPBE single point on a slab, with a search for lower electronic states, 2 runs (96 to 118 atoms): 39 to 62 s each on 16 vCPUs (AMD EPYC).", "rev-vdW-DF2 force constants of an adsorbate by finite differences in the DFT code, 4 runs (118 atoms): 1,153 to 2,329 s each on 16 vCPUs (AMD EPYC, Intel Xeon)."]}